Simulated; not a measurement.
{"formula": "Bi3ScS6", "space_group": "R-3", "property": "band gap under pressure", "method": {"name": "r²SCAN+rVV10, from cells of slightly less and more volume with the shape and atoms relaxed, at 0 K", "program": "dft", "known_error": "In our tests of r²SCAN on nine mostly stiff crystals without moments, the gap's dE/d ln V was on average 1.0 eV from the measured one and its dE/dP 7 meV per GPa, though a soft crystal's error per GPa can be many times that."}, "notes": ["The slopes leave out spin–orbit coupling, which can change them.", "The remaining notes are on the crystal's structure and ground state.", "Without spin–orbit coupling, the gap in r²SCAN+rVV10 of a compound of Pb, Bi or Po can be far wider than the real one, as it is in PbTe and Bi₂Te₃.", "With spin–orbit coupling a gap in r²SCAN+rVV10 is usually too narrow, so it needn't be nearer the real one than the gap without."], "caution": "Some of these results are doubtful; see the notes after them.", "values": {"gap_slope_with_pressure_meV_per_GPa": null, "gap_slope_with_log_volume_eV": null, "least_direct_gap_slope_with_log_volume_eV": 4.12, "hydrostatic_bulk_modulus_GPa": 55.5}, "structure": {"cell": {"a": 11.742, "c": 13.084}, "sites": [["Bi", "18f", 0.0562, 0.2656, 0.1986], ["Sc", "3a", 0, 0, 0], ["Sc", "3b", 0, 0, 0.5], ["S", "18f", 0.0297, 0.1985, 0.3957], ["S", "18f", 0.0323, 0.1896, 0.8828]], "relaxed_in": "r²SCAN+rVV10", "starting_structure": "a calculated one from the Alexandria database"}, "ground_state": {"method": "r²SCAN+rVV10", "program": "dft", "energy_above_hull_meV_per_atom": 62, "band_gap_eV": 1.93, "band_gap_with_spin_orbit_eV": 1.43, "magnetic_order": "none"}, "notes_on_the_results": {"notes": ["With 2% less and more volume (steps of 0.02 in ln V), and the shape and atoms relaxed, the pressure changes by +1.19 and −1.03 GPa, which is a bulk modulus of 55.5 GPa. Each 1% of volume changes a by 0.43% and c by 0.14%.", "The r²SCAN+rVV10 gap changes by −64 meV when squeezed and by +73 meV when stretched. Those make no single slope. The squeezed side alone gives a dE/d ln V of 3.21 eV and the stretched side 3.64, and neither counts as a result.", "The least direct gap changes by −79 meV when squeezed and by +86 meV when stretched, so its dE/d ln V is 4.12 eV and its dE/dP is −74.4 meV per GPa."]}, "run_times": {"this_property": ["r²SCAN+rVV10 relaxation in a fixed cell, 5 runs (20 atoms, 81 k-points): from 6 s (1 step) to 20 s (5 steps) on 16 vCPUs (AMD EPYC), summing to 79 s.", "r²SCAN+rVV10 single point with band energies, 3 runs (20 atoms, 3×3×3 k-mesh, bands at 32 k-points): 9 to 13 s each on 16 vCPUs (AMD EPYC), summing to 31 s.", "Together these used 29 vCPU-minutes."]}}